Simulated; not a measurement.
{"formula": "Ru3P2", "space_group": "P-3m1", "property": "optical response and colour of a metal", "method": {"name": "r²SCAN", "program": "dft", "known_error": "In our tests on 21 metals, its reflectance near 633 nm missed the measured one by 4 percentage points in the median, but by 19 to 28 in copper, TiN and AuAl₂, and in an earlier test by 38 in VN."}, "notes": ["The spectrum is that of independent particles, without local fields or spin–orbit coupling. The free electrons' damping isn't calculated, but taken as 0.1 eV. The transitions between bands are smeared by 0.1 eV, and their lifetimes, which would smooth peaks and dips, are left out.", "A reflectance is a flat surface's at normal incidence, and the colour is that of its mirror reflection in daylight. They and ε are means over polarisations. The film is free-standing and has that mean ε, and the sunlight is AM1.5G. The sphere is far smaller than the wavelength, and a value for a range is a mean over photon energy. The dip is the lowest clear local minimum from 390 to 750 nm, and its place is only rough.", "The lowest plasmon is taken as the first energy at which ε₁ rises through zero with an ε₂ under 2, or under 5 if that zero is sharp. The strongest peak of energy loss can lie far higher. Over 8 eV ε₁ often grazes zero, so the plasmon can be many eV wide, and another zero could have counted. Its energy hasn't been tested against measurement."], "structure": {"cell": {"a": 3.791, "c": 5.528}, "sites": [["Ru", "1a", 0, 0, 0], ["Ru", "2d", "1/3", "2/3", 0.3375], ["P", "2d", "1/3", "2/3", 0.7674]], "relaxed_in": "r²SCAN", "starting_structure": "a calculated one from the Alexandria database"}, "values": {"unscreened_plasma_energy_of_free_electrons_eV": 5.35, "least_unscreened_plasma_energy_over_polarisations_eV": 4.85, "polarisation_of_plasmon_and_onset": "across c", "lowest_plasmon_eV": 23.12, "interband_onset_eV": null, "reflectance_percent": {"450 nm": 47, "550 nm": 47, "633 nm": 44, "650 nm": 43}, "permittivity_at_633_nm": {"ε1": 11, "ε2": 15}, "dip_in_reflectance": {"wavelength_nm": 740, "reflectance_percent": 39}, "interband_ε2": {"0.5 eV": 63, "0.75 eV": 30, "1 eV": 17, "1.25 eV": 12, "1.5 eV": 9.5, "2 eV": 16, "3 eV": 18, "5 eV": 11}, "colour_CIELAB": {"L*": 74, "a*": -2, "b*": -1, "C*": 2}, "sunlight_absorbed_by_an_opaque_piece_percent": 45, "daylight_through_a_10_nm_film_percent": 24, "width_of_hyperbolic_range_eV": 0.0, "absorption_of_a_small_sphere_in_water_um2_per_um3": {"400 to 700 nm": 11, "700 to 1350 nm": 8.5}, "mean_interband_ε2_from_800_to_2500_nm": 23}, "ground_state": {"method": "r²SCAN", "program": "dft", "energy_above_hull_meV_per_atom": 0, "magnetic_order": "none"}, "notes_on_the_results": {"notes": ["The DFT code found the electrons' ground state again for the spectrum, with its own PAW datasets, at the structure that an earlier build had relaxed. The spectrum's ε₁ includes, at each photon energy, the part from the empty bands above those that are summed, and from the atoms' cores where their datasets allow that.", "The free electrons' plasma energy is 5.35 eV (5.6 across c and 4.9 along c). The plasmon is given for light polarised across c, where the crystal conducts best. That polarisation's ε₁ first rises through zero at 1.41 eV, but with an ε₂ of 12 that is too damped to count as a plasmon. The lowest zero that is sharp, or has little loss, is the plasmon at 23.12 eV.", "Up to 8 eV, the mean ε₂ of the transitions between bands has local peaks of 19 at 3.1 eV and 8.8 at 6.4 eV. For light polarised across c, the ε₂ of the transitions between bands is already over 1 at 0.3 eV, the lowest energy that is looked at, so no onset is given. A clear window, in which it stays under 1 just above the plasmon, is looked for only where the plasmon lies under 5 eV.", "At 633 nm, depending on the polarisation, it reflects 46% across c and 40% along c, a contrast of 6 points.", "Between 0.5 and 5 eV, a small sphere of it in water absorbs with its most prominent peak at 1.56 eV, where its cross-section for each volume is 13 μm² per μm³ and ε is −3.8 + 8.2i for the polarisation that absorbs most. By 5 eV that cross-section has risen further, to 48. The sphere's plasmon needs ε₁ near −3.5 and a small ε₂.", "From 4.21 eV to 6.98 eV, ε₁ is negative for one polarisation and positive for another, and that is the widest of several such stretches. But to count as hyperbolic it has to be larger in size than ε₂ in both, and no such range is 0.05 eV wide. Within that stretch it comes nearest at 5.80 eV, where ε is −1.6 + 7.6i across c and 1.5 + 6.7i along c."]}, "run_times": {"this_property": ["r²SCAN single point with independent-particle optics (5 atoms, 972 k-points, 39 empty bands, k·p interpolation between the k-points): 4.0 min on 16 vCPUs (Intel Xeon)."]}}